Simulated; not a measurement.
{"formula": "RbKPt2O4", "space_group": "Amm2", "property": "relaxed structure and formation energy", "method": {"name": "r²SCAN", "program": "our DFT code", "known_error": "On oxides and halides in our tests, it missed measured formation enthalpies by 0.07 eV per atom and volumes by 1% on average. Its competing phases and elements may have used any of our builds. Put on one zero, their energies agreed within 0.13 meV per atom in nine of ten, but about one magnetic run in fifty ended in another state."}, "notes": ["A learned potential took the relaxation's first steps, and DFT finished it. No distortion of lower symmetry was looked for, except any that an order of spins or orbitals brings, so the crystal may be unstable against one.", "The values with spin–orbit coupling rest on a further run, with no atom moved and the spins started along c. All the others leave it out. In our tests on six compounds, our DFT code and VASP differed by 0.01 eV per atom on average in the coupling's effect on the formation energy.", "The hull is built from a list of measured and predicted phases of these elements, in the same method. Most of those were relaxed by a learned potential and then loosely by DFT, which in a few left the potential's cell as it was.", "In our tests the cohesive energies of 22 transition metals missed by 0.4 eV per atom on average, and a compound carries its elements' errors in proportion.", "A label such as Pt1 counts that element's sites, in the structure's order.", "The formation energy is relative to bcc Rb, bcc K, fcc Pt and O₂ molecules.", "Our list of phases has no other structure of this formula, so none was compared.", "Its gap is called direct or indirect in the zone of the magnetic cell, which is twice as large as the crystal's primitive cell and folds its bands.", "The magnetic orders were compared without spin–orbit coupling, which is strong on Pt, and can change which is lowest.", "r²SCAN can choose the wrong magnetic order, or give one to a crystal that really has none."], "caution": "Some of these results are doubtful; see the notes after them.", "values": {"formation_energy_eV_per_atom": -1.047, "energy_above_hull_meV_per_atom": 33, "cohesive_energy_eV_per_atom": 4.09, "band_gap_eV": 0.46, "gap_is_direct": true, "least_direct_gap_eV": 0.46, "density_g_per_cm3": 5.8, "volume_Å3_per_atom": 20.72, "magnetic_order": "antiferromagnetic", "kind_of_order_is_decided_in_this_method": true, "net_moment_μB_per_formula_unit": 0.0, "formation_energy_with_spin_orbit_eV_per_atom": -1.057, "band_gap_with_spin_orbit_eV": 0.4, "dimensions_of_bonding": 3, "is_polar": true, "nearest_neighbours_Å": {"Pt–O": 1.95, "K–O": 2.74, "Rb–O": 2.78}, "neighbours": {"Rb": "6 O (2 at 2.78 and 4 at 2.97 Å)", "K": "6 O (2 at 2.74 and 4 at 2.96 Å)", "Pt1": "4 O (2 at 1.98 and 2 at 1.99 Å) [PtO₄ square, angles 79 to 104°]", "Pt2": "4 O (2 at 1.95 and 2 at 1.96 Å) [PtO₄ square, angles 80 to 102°]", "O1": "2 Pt at 1.96 and 1.98 Å (100° apart), 1 K at 2.74 Å and 2 Rb at 2.97 Å", "O2": "2 Pt at 1.95 and 1.99 Å (100° apart), 1 Rb at 2.78 Å and 2 K at 2.96 Å"}, "shortest_distances_of_other_pairs_Å": {"Pt–Pt": 3.02, "Rb–Pt": 3.31, "K–Pt": 3.33}, "lowest_mixture_of_other_formulas": [{"formula": "K2Pt3O7", "space_group": "Pnma", "share_of_atoms": 0.462, "formation_energy_eV_per_atom": -1.0, "structure_is_by_analogy": true}, {"formula": "Rb3Pt2O4", "space_group": "Cmcm", "share_of_atoms": 0.375, "formation_energy_eV_per_atom": -1.184, "structure_is_by_analogy": true}, {"formula": "K3Pt2O4", "space_group": "Cmcm", "share_of_atoms": 0.144, "formation_energy_eV_per_atom": -1.209, "structure_is_from": "the Materials Project"}, {"formula": "Pt", "share_of_atoms": 0.019}], "energy_above_that_mixture_meV_per_atom": 33}, "structure": {"cell": {"a": 6.048, "b": 4.659, "c": 11.768}, "sites": [["Rb", "2a", 0, 0, 0], ["K", "2b", 0.5, 0, 0.3967], ["Pt", "2a", 0, 0, 0.7], ["Pt", "2b", 0.5, 0, 0.6946], ["O", "4c", 0.2481, 0, 0.59], ["O", "4c", 0.2582, 0, 0.8041]], "relaxed_in": "r²SCAN", "before_relaxation": {"source": "a calculated one from the Open Quantum Materials Database", "space_group": "Amm2", "cell": {"a": 6.107, "b": 4.682, "c": 11.618}, "sites": [["Rb", "2a", 0, 0, 0], ["K", "2b", 0.5, 0, 0.3909], ["Pt", "2a", 0, 0, 0.6983], ["Pt", "2b", 0.5, 0, 0.6921], ["O", "4c", 0.2457, 0, 0.5861], ["O", "4c", 0.2559, 0, 0.8038]]}}, "notes_on_the_results": {"notes": ["Through its 4 O, each Pt shares edges with 2 Pt. That count leaves out Rb and K.", "The relaxed crystal is itself among the listed phases, one from OQMD.", "A non-collinear magnetic order, of which none was calculated, is likely to be lower.", "Spin–orbit coupling changes the gap by at most a third, and on average narrows the direct gaps by under a third of the least one, so the bands are taken not to be inverted by it.", "Without a U, the gap in r²SCAN of a compound with moments on an open d shell can be several times too narrow."]}, "run_times": {"relaxation_and_ground_state": ["The learned potential PET-MAD, first guess at the structure, which DFT may not use (8 atoms): 11 s on 4 vCPUs (AMD EPYC).", "Our DFT code, r²SCAN single point, 7 runs: from 8 s (8 atoms, 160 k-points, light settings) to 34 s (16 atoms, 80 k-points, spin-polarised, light settings) on 4 vCPUs, summing to 2.2 min.", "Our DFT code, r²SCAN single point, 7 runs (spin-polarised): from 13 s (16 atoms, 96 k-points, light settings) to 1.9 min (32 atoms, 60 k-points, light settings) on 16 vCPUs, summing to 4.3 min.", "Our DFT code, r²SCAN relaxation, 7 runs (spin-polarised): from 17 s (8 atoms, 240 k-points, 7 steps) to 2.8 min (32 atoms, 36 k-points, 9 steps) on 16 vCPUs, summing to 8.0 min.", "Our DFT code, r²SCAN single point (8 atoms, 160 k-points, spin-polarised, light settings): 2.2 min on 4 vCPUs (AMD EPYC).", "Our DFT code, r²SCAN single point with band energies, 3 runs (16 atoms, spin-polarised): from 11 s (36 k-points, bands at 13 k-points) to 59 s (144 k-points, bands at 197 k-points) on 16 vCPUs (AMD EPYC), summing to 1.8 min.", "Our DFT code, r²SCAN+SOC single point with band energies, 2 runs (16 atoms, 36 k-points): 30 s (bands at 13 k-points) and 31 s (with a search for the band edges over many further k-points) on 16 vCPUs (AMD EPYC).", "Together these used 4.4 vCPU-hours."]}}